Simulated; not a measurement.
{"formula": "Hf3TiO8", "space_group": "I-42m", "property": "Seebeck coefficient against doping and temperature", "of": {"carriers": "electrons"}, "method": {"name": "Boltzmann equation at a constant relaxation time, on r²SCAN's bands with spin–orbit coupling", "program": "The DFT code and BoltzTraP2 26.3.1"}, "notes": ["BoltzTraP2 interpolated the bands from 127 k-points that symmetry leaves distinct, and misses further points near the edges by about 1 meV.", "Each mass is that of one parabolic band with as many electrons and the same conductivity or Seebeck coefficient.", "While one sign of carrier conducts, the coefficient depends on how the relaxation time changes with energy, and not on its length. The second set of values has scattering in proportion to the density of states, which in doped crystals missed measurements by more, nearly always falling short, and sometimes had the wrong sign.", "Doping only moves the Fermi level in the static crystal's bands, which is crude at 10²¹ per cm³. Phonon drag and polarons are left out, and whether the crystal can be so doped or so heated isn't calculated.", "The remaining notes are on the crystal's structure and ground state.", "In a wide-gap oxide of Ti, V, Nb, Ta, Mo or W, the gap in r²SCAN is typically 0 to 15% below the measured edge of absorption, by our tests."], "caution": "Some of these results are doubtful; see the notes after them.", "structure": {"cell": {"a": 5.012, "c": 10.408}, "sites": [["Hf", "2a", 0, 0, 0], ["Hf", "4d", 0, 0.5, 0.25], ["Ti", "2b", 0, 0, 0.5], ["O", "8i", 0.208, 0.208, 0.1572], ["O", "8i", 0.2238, 0.2238, 0.4084]], "relaxed_in": "r²SCAN", "starting_structure": "an ordered model of a disordered alloy, made by putting other elements into a structure from the Materials Project or the Crystallography Open Database and relaxing it with the learned potential PET-OMat"}, "values": {"net_doping_per_cm3": [1e+18, 1e+19, 1e+20, 1e+21], "seebeck_coefficient_microvolt_per_K": {"300 K": [-694, -495, -297, -106], "600 K": [-760, -562, -364, -170], "900 K": [-803, -604, -406, -210]}, "seebeck_coefficient_with_scattering_by_density_of_states_microvolt_per_K": {"300 K": [-674, -476, -277, -79], "600 K": [-727, -529, -330, -131], "900 K": [-769, -571, -372, -175]}, "seebeck_coefficient_by_axis_microvolt_per_K": {"a": {"300 K": [-694, -495, -297, -106], "600 K": [-759, -561, -363, -168], "900 K": [-801, -602, -404, -208]}, "c": {"300 K": [-805, -611, -440, -428], "600 K": [-993, -795, -595, -383], "900 K": [-991, -792, -593, -388]}}, "conductivity_over_relaxation_time_1e18_per_ohm_m_s": {"300 K": [0.0077, 0.076, 0.76, 6.7], "600 K": [0.0054, 0.054, 0.53, 4.7], "900 K": [0.0037, 0.037, 0.37, 3.3]}, "conductivity_over_relaxation_time_by_axis_1e18_per_ohm_m_s": {"a": {"300 K": [0.011, 0.11, 1.1, 10], "600 K": [0.0081, 0.081, 0.8, 7.0], "900 K": [0.0055, 0.055, 0.55, 4.9]}, "c": {"300 K": [1.4e-05, 0.00014, 0.0013, 0.017], "600 K": [6.2e-05, 0.00062, 0.0063, 0.08], "900 K": [0.00012, 0.0012, 0.012, 0.13]}}, "fermi_level_above_the_conduction_band_bottom_eV": {"300 K": [-0.16, -0.1, -0.04, 0.05], "600 K": [-0.37, -0.25, -0.12, 0.01], "900 K": [-0.6, -0.42, -0.24, -0.05]}, "conductivity_mass_in_electron_masses": {"300 K": [3.7, 3.7, 3.7, 4.2], "600 K": [5.2, 5.2, 5.3, 6.0], "900 K": [7.5, 7.5, 7.6, 8.5]}, "seebeck_mass_in_electron_masses": {"300 K": [4.7, 4.7, 4.6, 3.8], "600 K": [3.9, 3.9, 3.9, 3.7], "900 K": [3.7, 3.7, 3.6, 3.5]}, "highest_power_factor_over_relaxation_time_1e10_W_per_m_K2_s": {"300 K": 9.4, "600 K": 14, "900 K": 15}, "doping_at_that_power_factor_per_cm3": {"300 K": 4e+20, "600 K": 8e+20, "900 K": 1e+21}, "seebeck_coefficient_at_that_power_factor_microvolt_per_K": {"300 K": -176, "600 K": -185, "900 K": -210}, "gap_of_these_bands_eV": 3.87}, "ground_state": {"method": "r²SCAN", "program": "dft", "energy_above_hull_meV_per_atom": 35, "magnetic_order": "none"}, "notes_on_the_results": {"notes": ["The bands have a gap of 3.87 eV, against a gap of 3.88 eV without spin–orbit coupling.", "Within 0.3 eV of their bottom, the conduction bands have minima at the zone-boundary point k = (0.5, 0.5, 0) (one valley), at the zone-boundary point k = (0, 0, 1) (one valley, 0.15 eV higher) and at Γ (one valley, 0.20 eV higher). Here k is in the reciprocal axes of the conventional cell. Valleys with a barrier of under 15 meV between them count as one.", "The values without an axis are for grains of all orientations side by side. It can conduct under 5% as well along c as it does at best, so the coefficient there is of little use.", "The highest power factor is sought among the dopings of 10¹⁷ to 10²¹ per cm³ that give the coefficient the carriers' own sign, and leave the Fermi level within 0.5 eV of the gap. At 900 K it is still rising at one of those limits."], "on_the_method": {"known_error": "In our only tests with gaps over 1 eV in r²SCAN, on three oxides and TiCoSb, whose gaps reach 2.2 eV, it fell short of all 14 measured coefficients, typically by a third."}}, "run_times": {"this_property": ["r²SCAN+SOC single point with band energies, 2 runs (12 atoms, 75 k-points): 18 s (bands at 38 k-points) and 32 s (bands at 129 k-points) on 16 vCPUs (AMD EPYC).", "BoltzTraP2, band interpolation and Boltzmann transport (12 atoms, 24 bands, 127 irreducible k-points): 11 s on 4 vCPUs (AMD EPYC).", "BoltzTraP2, band interpolation and search for valleys (12 atoms, 24 bands, 127 irreducible k-points): 3 s on 4 vCPUs (AMD EPYC).", "Together these used 14 vCPU-minutes."]}}